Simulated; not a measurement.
{"formula": "ZrPd15In4", "space_group": "P4/mmm", "property": "electric field gradients and quadrupole couplings", "method": {"name": "r²SCAN", "program": "dft", "known_error": "In our tests on 74 crystals, 83 quadrupole couplings of various elements lay typically 10% from the measured ones, and within 25% four times in five, though small ones can be far off."}, "notes": ["Spin–orbit coupling is left out, which can move the gradients at and beside In. In our tests it moved some heavy elements' by next to nothing, and Bi's in Bi₂Se₃ by over half."], "caution": "Some of these results are doubtful; see the notes after them.", "structure": {"cell": {"a": 3.997, "c": 20.023}, "sites": [["Zr", "1a", 0, 0, 0], ["Pd", "1c", 0.5, 0.5, 0], ["Pd", "2e", 0, 0.5, 0.5], ["Pd", "2h", 0.5, 0.5, 0.1984], ["Pd", "2h", 0.5, 0.5, 0.4], ["Pd", "4i", 0, 0.5, 0.0984], ["Pd", "4i", 0, 0.5, 0.2998], ["In", "2g", 0, 0, 0.2015], ["In", "2g", 0, 0, 0.4]], "relaxed_in": "r²SCAN", "starting_structure": "a calculated one from the Alexandria database"}, "values": {"sites": null}, "ground_state": {"method": "r²SCAN", "program": "dft", "energy_above_hull_meV_per_atom": 19, "magnetic_order": "none"}, "notes_on_the_results": {"notes": ["The gradients are for atoms at rest. Vzz is the tensor's principal value of largest size, in 10²¹ V/m², and η its asymmetry. C_Q is the size of eQVzz/h, for ¹¹⁵In, which has spin 9/2 and Q = +772 mb (Stone, IAEA, INDC(NDS)-0833, 2021). A site's number counts its element's sites in the structure's order. None is given as a value, since a gradient at In didn't settle.", "At In1, Vzz = +0.65 along c and η = 0, so ¹¹⁵In has C_Q = 12.1 MHz and its highest NQR line at 2.02 MHz. A coarser mesh of k-points changes it by 9%.", "The gradient at In2 didn't settle, since its Vzz of about +0.01 changes by 0.05 on a coarser mesh of k-points.", "By Löwdin's projections, In1's p orbital along the axis of Vzz holds 0.68 electrons, and the two across it 0.66 each on average. These counts move charge from anions to cations, so they compare only between sites with like neighbours, and to about 0.03 electron. In our tests an imbalance of under 0.2 electron followed the gradient poorly.", "Vzz at other sites: Zr +0.02, Pd1 −11.5, Pd2 −4.56, Pd3 −4.95, Pd4 −4.73, Pd5 −8.00, Pd6 −4.26.", "At another element's site that isn't called unsure, a coarser mesh of k-points may change the gradient by up to a quarter, or by 0.04 × 10²¹ V/m² where it is small."]}, "run_times": {"this_property": ["r²SCAN single point with electric field gradients, 2 runs (20 atoms): 11 s (324 k-points) and 20 s (576 k-points) on 16 vCPUs (AMD EPYC).", "r²SCAN single point (20 atoms, 676 k-points): 44 s on 16 vCPUs (AMD EPYC).", "Together these used 20 vCPU-minutes."]}}